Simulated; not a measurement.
{"formula": "Ge3Ir2S3", "space_group": "R-3", "property": "electronic permittivity and Born charges", "method": {"name": "HSE06 perturbation theory, with the ions held, on the structure from r²SCAN", "program": "dft", "known_error": "In our tests of HSE06 on 19 crystals without moments, the electronic permittivity was typically 2% from the measured one, and at worst 35% too low."}, "notes": ["Those differ slightly, which adds to the error of any difference between the runs, and can by itself fail a check.", "The indices and the reflectance, at normal incidence, hold well below the gap and above the vibrations, and the polarisability is by Clausius and Mossotti's relation. A single permittivity is a mean over directions, and the single index and the reflectance follow from the mean electronic permittivity. The principal indices are listed lowest first, and the birefringence is their spread.", "Tensors have x along a and y in the plane of a and b, and a Born tensor is that of the atom at its site's listed position, with a row for each direction of the field. An element's sites are numbered in the structure's order.", "The structure's stability wasn't tested in HSE06.", "The values leave out spin–orbit coupling.", "The remaining notes are on the crystal's structure and ground state.", "The gap in r²SCAN is typically 20 to 30% too narrow, by our tests."], "caution": "Some of these results are doubtful; see the notes after them.", "structure": {"cell": {"a": 11.768, "c": 14.482}, "sites": [["Ge", "18f", 0.0168, 0.1781, 0.3399], ["Ge", "18f", 0.0588, 0.6, 0.6027], ["Ir", "6c", 0, 0, 0.2482], ["Ir", "18f", 0.0004, 0.4987, 0.7528], ["S", "18f", 0.0251, 0.1881, 0.8348], ["S", "18f", 0.0508, 0.596, 0.0958]], "relaxed_in": "r²SCAN", "starting_structure": "a calculated one from the Open Quantum Materials Database"}, "values": {"electronic_permittivity": 11.1, "refractive_index": 3.33, "principal_refractive_indices": [3.306, 3.336, 3.336], "birefringence": 0.03, "reflectance_below_the_gap": 0.289, "electronic_polarisability_Å3_per_formula_unit": 26.6, "electronic_permittivity_tensor": [[11.1, 0, 0], [0, 11.1, 0], [0, 0, 10.9]], "born_charges_e": [{"site": "Ge1", "mean": 3.18, "tensor": [[3.1, 0.6, 0.25], [0.57, 3.5, 0.07], [0.44, -0.17, 2.93]]}, {"site": "Ge2", "mean": 3.17, "tensor": [[3.09, -0.09, -0.13], [-0.11, 2.97, 0.59], [-0.2, 0.8, 3.45]]}, {"site": "Ir1", "mean": -3.44, "tensor": [[-3.37, 0.14, 0], [-0.14, -3.37, 0], [0, 0, -3.59]]}, {"site": "Ir2", "mean": -3.36, "tensor": [[-3.25, 0.09, 0.07], [0.11, -3.32, -0.09], [0.23, -0.21, -3.5]]}, {"site": "S1", "mean": -0.92, "tensor": [[-1.02, 0.2, 0.28], [0.32, -0.78, -0.15], [0.06, 0.19, -0.95]]}, {"site": "S2", "mean": -0.93, "tensor": [[-0.9, -0.06, -0.13], [-0.07, -1.15, 0.55], [-0.03, -0.05, -0.73]]}]}, "ground_state": {"method": "r²SCAN", "program": "dft", "energy_above_hull_meV_per_atom": 0, "magnetic_order": "none"}, "notes_on_the_results": {"notes": ["The field's k-mesh was a little too coarse. So HSE06's response is corrected by two thirds of the change that r²SCAN shows from that mesh to a converged one, since HSE06's electronic permittivity changed by about that share in our tests. Uncorrected, the mean electronic permittivity is 10.92.", "Where the gap without exact exchange is narrow or closed, as it is here, HSE06's electronic permittivity can be far off."]}, "run_times": {"this_property": ["HSE06 single point (32 atoms, 3×3×3 k-mesh): 50 s on 16 vCPUs (AMD EPYC).", "HSE06 DFPT permittivity and Born charges with their ground state (32 atoms, 3×3×3 k-mesh): 52 min on 32 vCPUs (AMD EPYC).", "r²SCAN DFPT permittivity and Born charges with their ground state (32 atoms, 3×3×3 k-mesh): 5.3 min on 16 vCPUs (AMD EPYC).", "r²SCAN DFPT permittivity and Born charges with their ground state (32 atoms, 54 k-points, further k-points of its own for the field's response): 8 s on one H100 GPU.", "Together these used 29 vCPU-hours and 8 s of an H100."]}}